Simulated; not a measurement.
{"formula": "TbAl4", "space_group": "Imma", "property": "optical response and colour of a metal", "method": {"name": "r²SCAN", "program": "our DFT code", "known_error": "In our tests on 21 metals, its reflectance near 633 nm missed the measured one by 4 percentage points in the median, but by 19 to 28 in copper, TiN and AuAl₂, and in an earlier test by 38 in VN."}, "notes": ["The spectrum is that of independent particles, without local fields or spin–orbit coupling. The free electrons' damping isn't calculated, but taken as 0.1 eV. The transitions between bands are smeared by 0.1 eV, and their lifetimes, which would smooth peaks and dips, are left out.", "A reflectance is a flat surface's at normal incidence, and the colour is that of its mirror reflection in daylight. They and ε are means over polarisations. The film is free-standing and has that mean ε, and the sunlight is AM1.5G. The sphere is far smaller than the wavelength, and a value for a range is a mean over photon energy.", "The 4f electrons of Tb are held in the core, so every transition from or to them is missing.", "The lowest plasmon is taken as the first energy at which ε₁ rises through zero with an ε₂ under 2, or under 5 if that zero is sharp. The strongest peak of energy loss can lie far higher. Over 8 eV ε₁ often grazes zero, so the plasmon can be many eV wide, and another zero could have counted. Its energy hasn't been tested against measurement.", "The remaining notes are on the crystal's structure and ground state.", "Tb is calculated as trivalent, with its 4f electrons held in the core, so their moment and levels are left out. Its PAW file is pslibrary's, regenerated with an added f projector that was set by agreement with VASP."], "structure": {"cell": {"a": 4.405, "b": 6.258, "c": 13.672}, "sites": [["Tb", "4e", 0, 0.25, 0.3875], ["Al", "4a", 0, 0, 0], ["Al", "4e", 0, 0.25, 0.6134], ["Al", "8h", 0, 0.0366, 0.8019]], "relaxed_in": "r²SCAN", "starting_structure": "a calculated one from the Materials Project"}, "values": {"unscreened_plasma_energy_of_free_electrons_eV": 4.07, "least_unscreened_plasma_energy_over_polarisations_eV": 3.28, "polarisation_of_plasmon_and_onset": "along a", "lowest_plasmon_eV": 14.96, "interband_onset_eV": null, "reflectance_percent": {"450 nm": 67, "550 nm": 65, "633 nm": 67, "650 nm": 66}, "permittivity_at_633_nm": {"ε1": -6.9, "ε2": 39}, "interband_ε2": {"0.5 eV": 82, "0.75 eV": 62, "1 eV": 50, "1.25 eV": 44, "1.5 eV": 41, "2 eV": 37, "3 eV": 21, "5 eV": 6.5}, "plasmonic_quality_−ε1/ε2_at_633_nm": 0.18, "colour_CIELAB": {"L*": 85, "a*": 1, "b*": -1, "C*": 1}, "sunlight_absorbed_by_an_opaque_piece_percent": 33, "daylight_through_a_10_nm_film_percent": 12, "width_of_hyperbolic_range_eV": 0.0, "absorption_of_a_small_sphere_in_water_um2_per_um3": {"400 to 700 nm": 8.9, "700 to 1350 nm": 3.2}, "mean_interband_ε2_from_800_to_2500_nm": 54}, "ground_state": {"method": "r²SCAN", "program": "our DFT code", "energy_above_hull_meV_per_atom": 13, "magnetic_order_without_4f_moments": "none"}, "notes_on_the_results": {"notes": ["The free electrons' plasma energy is 4.07 eV (5.2 along a, 3.3 along b and 3.4 along c). The plasmon is given for light polarised along a, where the crystal conducts best. With the transitions between bands, the lowest plasmon lies at 14.96 eV, where that polarisation's ε₁ rises through zero and ε₂, with the free electrons' part, is 0.11.", "For light polarised along a, the ε₂ of the transitions between bands is already over 1 at 0.3 eV, the lowest energy that is looked at, so no onset is given. A clear window, in which it stays under 1 just above the plasmon, is looked for only where the plasmon lies under 5 eV.", "At 633 nm, depending on the polarisation, it reflects 66% along a, 68% along b and 65% along c, a contrast of 3 points.", "The absorption of a small sphere of it in water has no strong, clear peak between 0.5 and 5 eV, but rises to 59 μm² per μm³ by 5 eV. The sphere's plasmon needs ε₁ near −3.5 and a small ε₂.", "From 0.50 eV to 1.85 eV, ε₁ is negative for one polarisation and positive for another. But to count as hyperbolic it has to be larger in size than ε₂ in both, and no such range is 0.05 eV wide. Within that stretch it comes nearest at 1.34 eV, where ε is −10 + 37i along a, 11 + 40i along b and −0.40 + 48i along c."]}, "run_times": {"this_property": ["Our DFT code, r²SCAN single point with independent-particle optics (10 atoms, 320 k-points, 65 empty bands): 6.2 min on 4 vCPUs (AMD EPYC)."]}}